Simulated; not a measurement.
{"title": "Diffusion of Ga through ZrSi₂, by Si vacancies", "series": ["Ga in silicides, on a non-metal's site", "Guests in ZrSi₂, on the Si site"], "method": "Plane-wave PAW DFT in our DFT code, in a neutral periodic cell of the ideal crystal, of fixed size, at 0 K, with no zero-point energy or spin–orbit coupling. The learned potential PET-MAD-S 1.6 proposed starting structures, and gives none of the values. r²SCAN relaxed them with quicker settings: a 2×2×2 k-mesh, a smearing of 0.2 eV, coarser grids, larger cores for a host's late metals, and plane waves that fade out around 390 eV. r²SCAN's energies are single points at those structures, on a 5×5×5 mesh (interpolated from a coarser one) with that cutoff at 390 eV and a search for lower electronic and magnetic states, and are extrapolated from a smearing of 0.1 eV to none. PBEsol, RPBE and optB86b-vdW gave single points on the coarse mesh, with spin only where r²SCAN has moments and with those structures stretched to each one's own lattice, and take r²SCAN's correction for the mesh.", "search": "The potential found 31 forms and tried 73 paths between them. r²SCAN then made 19 relaxations, screened the saddles that could matter by single points, and made 11 climbing-image elastic bands, from bent starts. No saddle's vibrations were calculated. The search allows one vacancy, within 5.1 Å of the guest, and at most one host atom on a wrong site, so it leaves out clusters of vacancies. This is diffusion through the perfect lattice, while in a real film grain boundaries are often much faster.", "definitions": "The migration barrier is the highest saddle of the lowest path found on which the guest can travel without end, over the defect's lowest form. The pair has to travel as a whole, so the vacancy must also get round the guest, or leave it and come back. A binding energy is positive where the two attract. The activation energies are the highest saddle over the lone guest on its site, with and without the cost of making the vacancy, and hold at low temperature while few guests are paired. But where a vacancy costs less than the binding energy, most guests on these sites are paired in equilibrium, so the one with equilibrium vacancies counts from the pair, and equals the migration barrier. Clusters aren't allowed for. A guest that prefers another sort of site has to pay that difference too. A removed host atom goes to a reservoir at either of two limits. Each is where the host meets that pure element (hexagonal close-packed Zr; diamond-cubic Si) or, if that comes first, where the other element's vacancies cost nothing. Each method has its own limits, which are named as in r²SCAN. These are outer bounds, which ignore antisites, the host's other compounds and any that the guest would form. A relaxation volume is by how much the defect would swell the crystal at a fixed shape (which the bulk modulus also assumes), and directions are on the conventional cell's three axes.", "known_errors": "Against measurements, the main method's activation energies with equilibrium vacancies, taken at a pure element's chemical potential or midway between the two and not at these records' narrower limits, were 51% off on average (2.25 eV, and at worst 101% too high, for Mo in MoSi₂) for 10 cases in TiC, ZrC, NbC, NiAl, MoSi₂, TiSi₂, CoSi₂ and TiN, and 9 were too high. That misses our mark for the values. The other functionals erred alike. The cell's size and the search's limits explain a part. The rest, which wasn't tested, is probably that real samples are off stoichiometry, and diffuse by clusters of defects or along boundaries. So diffusion in a real film may be many decades faster. The barrier wasn't checked apart from the other terms. In tests, a final mesh 1.6 times as dense moved 9 barriers by 0.01 eV on average (0.4% of their size, and 0.03 eV at most), and 21 vacancies' formation energies by 0.03 eV on average (1.4% of their size, and 0.13 eV at most). Cells of twice the size moved 14 barriers by 0.09 eV on average (3.0% of their size, and 0.39 eV at most), and 12 vacancies' formation energies by 0.07 eV on average (2.3% of their size, and 0.29 eV at most). VASP in our DFT code's place moved 7 barriers by 0.01 eV on average (0.3% of their size, and 0.02 eV at most), and 4 vacancies' formation energies by 0.01 eV on average (0.3% of their size, and 0.02 eV at most). The search can miss a lower path or form. Of 53 routes that a test searched again, twice as hard and with other potentials, 4 ended with a saddle or a resting form over 0.1 eV lower, and 2 with one that much higher, by up to 23% of the barrier. Binding energies are less sure in proportion. The denser mesh moved 7 of them by 0.03 eV on average (9% of their size, and 0.06 eV at most), and the larger cells moved 10 by 0.04 eV (10%, and 0.14 eV at most).", "host": {"name": "ZrSi₂", "structure": "ZrSi₂ type (C49)", "space_group": "Cmcm (63)", "r²SCAN lattice constants, Å": [3.688, 14.868, 3.666], "r²SCAN bulk modulus, GPa": 133, "supercell": "120 sites, at least 13.93 Å from their images", "formation energy, eV per atom": {"r²SCAN": -0.66, "PBEsol": -0.76, "RPBE": -0.63, "optB86b-vdW": -0.67}, "r²SCAN mean Bader charges, e": {"Zr": 1.44, "Si": -0.72}, "r²SCAN chemical potentials, in eV from the pure elements'": {"Zr-rich (where Si vacancies cost nothing)": {"Zr": -0.4, "Si": -0.79}, "Si-rich": {"Zr": -1.99, "Si": 0.0}}}, "values": {"migration barrier, eV": {"r²SCAN": 1.34, "PBEsol": 1.16, "RPBE": 1.13, "optB86b-vdW": 1.11}, "vacancy's formation energy, eV": {"against pure Si": {"r²SCAN": 0.79, "PBEsol": 1.18, "RPBE": 0.83, "optB86b-vdW": 1.02}, "Zr-rich (where Si vacancies cost nothing)": {"r²SCAN": 0.0, "PBEsol": 0.04, "RPBE": 0.0, "optB86b-vdW": 0.02}, "Si-rich": {"r²SCAN": 0.79, "PBEsol": 1.18, "RPBE": 0.83, "optB86b-vdW": 1.02}}, "activation energy with equilibrium vacancies, eV": {"Zr-rich (where Si vacancies cost nothing)": {"r²SCAN": 1.42, "PBEsol": 1.29, "RPBE": 1.22, "optB86b-vdW": 1.21}, "Si-rich": {"r²SCAN": 2.22, "PBEsol": 2.43, "RPBE": 2.05, "optB86b-vdW": 2.21}}, "binding energy of the lowest pair, eV": {"r²SCAN": -0.09, "PBEsol": -0.09, "RPBE": -0.08, "optB86b-vdW": -0.09}, "activation energy at a fixed concentration of vacancies, eV": {"r²SCAN": 1.42, "PBEsol": 1.25, "RPBE": 1.22, "optB86b-vdW": 1.19}, "the path's highest hop that moves the guest": {"in which": "the guest moves 2.43 Å", "its top over the lowest pair, eV": {"r²SCAN": 1.0, "PBEsol": 0.87, "RPBE": 0.78, "optB86b-vdW": 0.79}}, "directions": "That barrier is for travel within the (0 1 0) plane or any equivalent. A vacancy that goes further than 5.1 Å from the guest wasn't tried, and might open more directions at that barrier.", "migration barrier in all three dimensions (an upper bound), eV": {"r²SCAN": 1.86, "PBEsol": 1.82, "RPBE": 1.76, "optB86b-vdW": 1.79}, "agreement": "r²SCAN, PBEsol, RPBE and optB86b-vdW put the migration barrier from 1.11 to 1.34 eV, a spread of 17% of r²SCAN's value."}, "rates": {"about": "Each is log₁₀ of a rate in s⁻¹, as ν exp(−E/kT) with that functional's energy. ν is 4.6 THz, the frequency in a sine-shaped well of the limiting hop's r²SCAN height, length and mass. That leaves out the entropy and the number of equivalent hops, which can add two or more decades, and an error of 0.1 eV is 0.75 decades at 400 °C.", "one pair's passages over the highest saddle": {"100 °C": {"r²SCAN": -5.4, "PBEsol": -3.0, "RPBE": -2.6, "optB86b-vdW": -2.3}, "400 °C": {"r²SCAN": 2.7, "PBEsol": 4.0, "RPBE": 4.2, "optB86b-vdW": 4.4}, "800 °C": {"r²SCAN": 6.4, "PBEsol": 7.2, "RPBE": 7.3, "optB86b-vdW": 7.5}}}, "the lowest form, in r²SCAN": {"form": "The guest is on a site of Si, 0.01 Å from its centre. Empty site: Si (5.1 Å from the guest).", "guest's nearest atoms' distances, Å": {"Si": [2.61, 2.62, 2.63, 2.64], "Zr": [2.85, 2.86, 2.87, 2.87]}, "guest's Bader charge, e": -0.28, "guest's Bader volume, Å³": 16.9, "guest's moment, μB": 0.0, "relaxation volume, Å³": -3.2, "atoms around the guest (x y z from it, Å)": "Si 1.86 -0.01 -1.84; Si -1.86 -0.02 1.85; Si -1.87 -0.02 -1.84; Si 1.88 0.03 1.85; Zr 1.86 2.17 -0.03; Zr -1.88 2.16 0.01; Zr -0.01 -2.18 1.87; Zr 0.00 -2.18 -1.87; Si -0.01 2.89 -1.82; Si 0.04 2.92 1.82; Si 1.82 -2.92 0.00; Si -1.84 -2.92 -0.01"}, "the highest saddle, in r²SCAN": {"on a hop in which": "an atom of Si moves 2.59 Å", "that atom's nearest atoms' distances, Å": {"Zr": [2.62, 2.62], "Ga": [2.82], "Si": [2.87, 2.89, 2.91, 3.07, 3.12]}, "guest's nearest atoms' distances, Å": {"Si": [2.59, 2.64, 2.69, 2.82, 3.32, 3.35], "Zr": [2.84, 2.86, 2.89, 2.92]}, "guest's Bader charge, e": -0.29, "guest's Bader volume, Å³": 17.6, "guest's moment, μB": 0.0, "relaxation volume, Å³": 0.3, "atoms around the guest (x y z from it, Å)": "Si 1.89 -0.03 -1.78; Si -1.83 -0.01 1.90; Si 1.89 -0.03 1.91; Si -2.70 -0.01 -0.83; Zr 0.09 -2.20 -1.79; Zr -1.78 2.24 0.14; Zr 1.93 2.14 0.08; Zr 0.06 -2.19 1.94; Si 0.04 2.83 -1.74; Si -1.80 -2.82 0.05; Si 1.88 -2.94 0.08; Si 0.08 2.92 1.92"}, "path": {"about": "Energies here are r²SCAN's with the quicker settings, over form A, which is the lowest with the final ones. These hops can be repeated without end, and each round advances the guest by 1.83 Å along [0 0 1] on average.", "forms": {"A": {"energy, eV": 0.0, "form": "The guest is on a site of Si, 0.01 Å from its centre. Empty site: Si (5.1 Å from the guest)."}, "B": {"energy, eV": 0.5, "form": "The guest is on a site of Si, 0.09 Å from its centre. Empty site: Si (2.5 Å from the guest)."}, "C": {"energy, eV": 0.51, "form": "The guest is on a site of Si, 0.02 Å from its centre. Empty site: Si (3.7 Å from the guest)."}}, "hops": [{"from": "B", "to": "C", "in which": "an atom of Si moves 2.59 Å", "top, eV": 1.32}, {"from": "C", "to": "B", "in which": "an atom of Si moves 2.59 Å", "top, eV": 1.32}, {"from": "B", "to": "B", "in which": "the guest moves 2.43 Å", "top, eV": 0.98}]}, "run_times": ["r²SCAN relaxation of the perfect supercell, in our DFT code (120 atoms): 83 s on 16 vCPUs (AMD EPYC).", "r²SCAN single points at the full cutoff, on the fine mesh with a search for lower electronic states, and on the coarse mesh, in our DFT code, 11 runs (119 to 120 atoms): 25 to 37 s each on one H100.", "single points in PBEsol, RPBE, optB86b-vdW, in our DFT code, 4 runs (119 to 120 atoms): 9 to 52 s each on one H100.", "relaxations of a reference crystal or molecule in each functional, in our DFT code, 8 runs (2 to 8 atoms): 5 to 217 s each on 8 vCPUs (AMD EPYC, Intel Xeon).", "a search for forms and paths with the learned potential PET-MAD-S 1.6, which only proposes structures (119 atoms): 850 s on 8 vCPUs (AMD EPYC).", "a stretch of the search for the lowest path, which is many r²SCAN relaxations and elastic bands, in our DFT code (119 atoms): 243 s on one H100.", "a search for single sites' forms with the learned potential PET-MAD-S 1.6, which only proposes structures, 2 runs (119 to 120 atoms): 185 to 481 s each on 4 vCPUs (Intel Xeon).", "r²SCAN relaxations of one site, in our DFT code, 2 runs (119 to 120 atoms): 117 to 427 s each on 8 vCPUs (AMD EPYC, AMD EPYC 9755)."]}